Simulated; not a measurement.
{"formula": "C5H11CuN3O3", "space_group": "P-1", "property": "orbital make-up of the electronic states", "method": {"name": "r²SCAN+rVV10, with Löwdin's projections of the states", "program": "our DFT code", "known_error": "In our tests on 61 crystals, our DFT code and VASP agreed within 0.05 eV on a centre and 1 point on a share nine times in ten, but another choice of orbitals often changes a share by 10 to 60% of itself, and typically moves a centre by 0.1 eV, or by 0.3 for an early metal's d and 0.7 for a metal's p."}, "notes": ["Our DFT code projects the states on free atoms' orbitals, made orthogonal by Löwdin's method, and our own script averages over energy, so counts and shares are approximate.", "A shell's centre is the mean energy of the middle 80% of its filled states, over all its element's atoms, and its marks are the means around their 10% and 90% points. Its count includes its share of the bonds, so a formally empty shell has one too.", "What a shell has below the lowest energy that is counted, as in the 2s bands of N, O and F, is left out, so its count can be short.", "Energies are from the valence-band top, and states are counted down to −12 eV. A shell may have gaps between its marks, so its centre is a mean and needn't be a level. Weight in a distant band can pull a mark far out, and the centre too.", "The shares of the highest filled and the lowest empty state are means over any states that are degenerate with them. Those within 0.3 eV can differ, since a flatter band nearby can outweigh that state.", "The rest of the states lies in shells that aren't named, such as most elements' outer s, or in no orbital, as between the atoms. Most metals' empty p shells aren't projected on, so their neighbours' counts and shares take in part of that weight.", "The remaining notes are on the crystal's structure and ground state.", "r²SCAN binds monovalent Cu in oxides too weakly against divalent Cu and the metal, by about 0.1 eV for each Cu atom in our test against measurement. So it makes Cu₂O unstable against CuO and Cu, though the real one is stable.", "Without a U, the gap in r²SCAN+rVV10 of a compound with moments on an open d shell can be several times too narrow.", "r²SCAN+rVV10 can choose the wrong magnetic order, or give one to a crystal that really has none."], "structure": {"cell": {"a": 3.674, "b": 7.447, "c": 14.297, "alpha": 97.8, "beta": 90.3, "gamma": 98.56}, "sites": [["Cu", "2i", 0.1308, 0.4144, 0.4048], ["C", "2i", 0.2008, 0.3615, 0.2031], ["C", "2i", 0.221, 0.2408, 0.5787], ["C", "2i", 0.2304, 0.3086, 0.0354], ["C", "2i", 0.368, 0.1265, 0.2758], ["C", "2i", 0.4633, 0.122, 0.8301], ["O", "2i", 0.1115, 0.3849, 0.5375], ["O", "2i", 0.1538, 0.4235, 0.1192], ["O", "2i", 0.4739, 0.9587, 0.2637], ["N", "2i", 0.1333, 0.4715, 0.278], ["N", "2i", 0.307, 0.1976, 0.1977], ["N", "2i", 0.3383, 0.1973, 0.3637], ["H", "2i", 0.0143, 0.1165, 0.5688], ["H", "2i", 0.0552, 0.5888, 0.2618], ["H", "2i", 0.0568, 0.175, 0.0296], ["H", "2i", 0.17, 0.3809, 0.9772], ["H", "2i", 0.275, 0.28, 0.6546], ["H", "2i", 0.2543, 0.0328, 0.863], ["H", "2i", 0.2835, 0.8508, 0.1269], ["H", "2i", 0.3694, 0.2513, 0.8221], ["H", "2i", 0.4824, 0.2067, 0.55], ["H", "2i", 0.4096, 0.1144, 0.4092], ["H", "2i", 0.5177, 0.2885, 0.0353]], "relaxed_in": "r²SCAN+rVV10", "starting_structure": "a measured one from the Crystallography Open Database"}, "values": {"filled_shells": {"Cu 3d": {"electrons_per_atom": 9.3, "centre_eV": -2.05, "lower_mark_eV": -4.5, "upper_mark_eV": -0.5}, "C 2p": {"electrons_per_atom": 2.4, "centre_eV": -6.46, "lower_mark_eV": -9.2, "upper_mark_eV": -3.7}, "O 2p": {"electrons_per_atom": 4.4, "centre_eV": -4.77, "lower_mark_eV": -8.6, "upper_mark_eV": -1.4}, "N 2p": {"electrons_per_atom": 4.0, "centre_eV": -4.61, "lower_mark_eV": -9.4, "upper_mark_eV": -1.2}, "H 1s": {"electrons_per_atom": 0.6, "centre_eV": -6.13, "lower_mark_eV": -9.7, "upper_mark_eV": -2.6}}, "shares_within_0.3_eV_of_the_valence_band_top_percent": {"Cu 3d": 44, "N 2p": 21, "O 2p": 18, "H 1s": 3, "C 2p": 3, "the rest": 11}, "shares_within_0.3_eV_of_the_conduction_band_bottom_percent": {"Cu 3d": 57, "O 2p": 17, "N 2p": 13, "H 1s": 2, "C 2p": 2, "the rest": 9}, "shares_of_the_highest_filled_state_percent": {"Cu 3d": 44, "N 2p": 21, "O 2p": 18, "H 1s": 3, "C 2p": 2, "the rest": 11}, "shares_of_the_lowest_empty_state_percent": {"Cu 3d": 57, "O 2p": 17, "N 2p": 12, "H 1s": 3, "C 2p": 2, "the rest": 9}}, "ground_state": {"method": "r²SCAN+rVV10", "program": "our DFT code", "energy_above_hull_meV_per_atom": 234, "magnetic_order": "antiferromagnetic"}, "notes_on_the_results": {"notes": ["The remaining notes are on the crystal's structure and ground state.", "Its volume ends 9% smaller than in the measured structure from which it began. The calculation leaves out thermal and zero-point expansion."]}, "run_times": {"this_property": ["Our DFT code, r²SCAN+rVV10 single point with density of states (46 atoms, 84 k-points, 480-point k-mesh for the density of states, spin-polarised): 8.9 min on 16 vCPUs (AMD EPYC)."]}}